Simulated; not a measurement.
{"property": "binding energies and charge levels of a defect pair", "host": "rhombohedral LaAlO₃", "formula": "LaAlO3", "space_group": "R-3c", "defect": "Ca on a site of La next to a vacancy of Al", "symbol": "Ca_La–v_Al", "method": "The defects' values and the gaps are calculated by DFT, and not measured. The main ones are the hybrid HSE06's, with PBE0's and r²SCAN's beside them where those were obtained. The program is the DFT code, a plane-wave PAW code, at 420 eV, with one mean-value k-point in each supercell. In every functional the cell is held at r²SCAN's lattice, and the host's sites and the distances between them are r²SCAN's. At each charge r²SCAN relaxed many starts in the small cell (sites, bonds made or broken, spins and random moves), and the best of those in the main cell. HSE06 then relaxed the best few at the charges that might be stable, with further starts where a carrier might settle on one atom. PBE0, whose gap is wider, relaxed HSE06's lowest states again. Charged cells have Kumagai and Oba's correction (Phys. Rev. B 89, 195205), by our own code, with the static permittivity. Band edges are the perfect crystal's in the same functional, a hybrid's from a coarse mesh plus r²SCAN's change to a fine one, and they aren't shifted to the measured gap. A hybrid's band edges have the atoms where its own relaxed perfect supercell has them. As a check of the size, r²SCAN's lowest structures were relaxed again in the large cell. There is no spin–orbit coupling, dispersion term or vibrational energy. Each run's spin is collinear and fixed. Open shells with no net spin were tried only on dangling bonds in a covalent crystal, or where some moments had turned over by themselves. Holes on separate anions were mostly tried only with parallel spins, so their net spin is undecided.", "known_error": "Against 60 measured levels of pairs, most of them in Si and none a deep one in an oxide, this method's HSE06 missed by 0.09 eV on average and by at most 0.42, so close levels or spins may be in the wrong order, and 14 of the 60 came out metastable or at or beyond a band's edge. Against 18 measured binding energies HSE06 missed by 0.21 eV on average and by at most 0.74, nearly always binding too strongly. Other functionals' values weren't checked against measurements. Levels in wide-gap oxides and nitrides are probably less sure, since they move with the share of exact exchange. The large cell moved about 95% of r²SCAN's levels and bindings by 0.09 eV or less, though it tends to move a layered host's further. Searching 61 defects again, with three times the random moves, found a lower state in HSE06 for 5 of them, by 0.2 to 0.5 eV, and at 7 of 183 stable charges.", "definitions": "The two parts are nearest neighbours of their kinds of site, and an interstitial lies beside its partner or on an atom beside it. A binding energy is the separate parts' energy less the pair's, so it's positive where they attract. At a fixed charge the parts share it in the cheapest way that their counted states allow, which may leave a hole (h⁺) or an electron (e⁻) to the crystal. At a given Fermi level each has its own stable charge, and electrons come and go at that level. A neutral defect is the lowest of its neutral state and its charged ones with their carriers given to the crystal, at the band's edge or self-trapped. Each charge has the lowest sites, shape and spin that were found for it, so a level may join states on unlike sites. Levels are thermodynamic. Stable charges, structures and unlabelled values are HSE06's. A level at or just beyond an edge is of a localised state, and may lie inside the real gap, above all where HSE06's is too narrow. Another functional's values are for the same charges, from its own valence band, and may lie outside its own gap. They're left out where no such state was obtained in it, or its lowest isn't counted. A state isn't counted if a carrier has over 30% of its weight spread on the far half of the atoms, so shallow, hydrogen-like levels are missing, and such a donor or acceptor shows as charged across the gap. Nor is one in which the host breaks down at an extreme charge, by joining its anions with more holes than the parts bring or by further atoms leaving their sites, though most that have a milder charge's shape do count, as do most pairs with v_O at +2. Such states weren't searched in full. A state's energy is its cell's less the perfect cell's, with its electrons exchanged at the valence band's top and no reservoir for its atoms. Its nearest atoms are in Å from its middle. An atom's moment is the spin in its share of the cell, which can be a neighbour's dangling bond's. A small v is a vacancy.", "notes_with_values_in_HSE06_unless_they_name_another_method": ["Some of these results are doubtful; see the notes after them."], "band_gap_eV": {"HSE06": 5.46, "PBE0": 6.2, "r2SCAN": 4.4}, "binding_energies": {"at_fixed_charge": [{"reaction": "Ca_La(-1) + v_Al(+2) → Ca_La–v_Al(+1)", "doubt": "Undecided, since in HSE06 it would move by -0.7 eV with the rearranged states that aren't counted.", "binding_eV": {"HSE06": 1.45}}, {"reaction": "Ca_La(-1) + v_Al(+1) → Ca_La–v_Al(0)", "doubt": "Undecided, since in HSE06 it would move by -0.6 eV with the rearranged states that aren't counted.", "binding_eV": {"HSE06": 1.31, "PBE0": 1.32}}, {"reaction": "Ca_La(-1) + v_Al(-3) → Ca_La–v_Al(-4)", "binding_eV": {"HSE06": -0.43, "PBE0": -0.43, "r2SCAN": -0.45, "r2SCAN_in_the_large_cell": -0.43}}], "by_fermi_level_in_HSE06": [{"fermi_level": "the valence band's top", "reaction": "Ca_La(+1) + v_Al(+2) + 2 e⁻ → Ca_La–v_Al(+1)", "doubt": "Undecided, since in HSE06 it would move by -0.7 eV with the rearranged states that aren't counted.", "binding_eV": {"HSE06": 1.05}}, {"fermi_level": "mid-gap", "reaction": "Ca_La(-1) + v_Al(-3) → Ca_La–v_Al(-4)", "binding_eV": {"HSE06": -0.43}}, {"fermi_level": "the conduction band's bottom", "reaction": "Ca_La(-1) + v_Al(-3) → Ca_La–v_Al(-4)", "binding_eV": {"HSE06": -0.43}}], "between_neutral_defects_in_HSE06": {"binding_eV": {"HSE06": 1.76}, "with_their_carriers_in_the_crystal": []}}, "stable_charges_in_HSE06": [1, 0, -4], "charge_transition_levels": [{"transition": "(+1/0)", "above_valence_band_eV": {"HSE06": 0.73, "r2SCAN": 0.11}, "below_conduction_band_in_HSE06_eV": 4.74}, {"transition": "(0/-4)", "above_valence_band_eV": {"HSE06": 1.44, "PBE0": 1.82, "r2SCAN": 0.62, "r2SCAN_in_the_large_cell": 0.6}, "below_conduction_band_in_HSE06_eV": 4.02}], "levels_of_metastable_charges_between": [{"transition": "(0/-1)", "above_valence_band_eV": {"HSE06": 1.52, "r2SCAN": 0.62}, "below_conduction_band_in_HSE06_eV": 3.95}, {"transition": "(-1/-2)", "above_valence_band_eV": {"HSE06": 1.47, "r2SCAN": 0.75}, "below_conduction_band_in_HSE06_eV": 3.99}, {"transition": "(-2/-3)", "above_valence_band_eV": {"HSE06": 1.61, "r2SCAN": 0.58}, "below_conduction_band_in_HSE06_eV": 3.85}, {"transition": "(-3/-4)", "above_valence_band_eV": {"HSE06": 1.16, "r2SCAN": 0.53}, "below_conduction_band_in_HSE06_eV": 4.3}], "parts_alone": {"Ca_La": {"stable_charges_in_HSE06": [1, 0, -1], "charge_transition_levels": [{"transition": "(+1/0)", "above_valence_band_eV": {"HSE06": 0.13, "PBE0": 0.49}, "below_conduction_band_in_HSE06_eV": 5.33}, {"transition": "(0/-1)", "above_valence_band_eV": {"HSE06": 0.27, "PBE0": 0.63}, "below_conduction_band_in_HSE06_eV": 5.2}]}, "v_Al": {"stable_charges_in_HSE06": [2, 1, 0, -3], "charge_transition_levels": [{"transition": "(+2/+1)", "above_valence_band_eV": {"HSE06": 0.59, "PBE0": 0.97}, "below_conduction_band_in_HSE06_eV": 4.87}, {"transition": "(+1/0)", "above_valence_band_eV": {"HSE06": 0.71, "PBE0": 1.09}, "below_conduction_band_in_HSE06_eV": 4.75}, {"transition": "(0/-3)", "above_valence_band_eV": {"HSE06": 1.1, "PBE0": 1.48, "r2SCAN": 0.31, "r2SCAN_in_the_large_cell": 0.3}, "below_conduction_band_in_HSE06_eV": 4.36}], "levels_of_metastable_charges_between": [{"transition": "(0/-1)", "above_valence_band_eV": {"HSE06": 1.16, "PBE0": 1.55, "r2SCAN": 0.36, "r2SCAN_in_the_large_cell": 0.37}, "below_conduction_band_in_HSE06_eV": 4.3}, {"transition": "(-1/-2)", "above_valence_band_eV": {"HSE06": 1.27, "PBE0": 1.65, "r2SCAN": 0.23, "r2SCAN_in_the_large_cell": 0.21}, "below_conduction_band_in_HSE06_eV": 4.2}, {"transition": "(-2/-3)", "above_valence_band_eV": {"HSE06": 0.87, "PBE0": 1.25, "r2SCAN": 0.35, "r2SCAN_in_the_large_cell": 0.32}, "below_conduction_band_in_HSE06_eV": 4.59}]}}, "states": [{"method": "HSE06", "charge": 1, "stable_for_fermi_levels_eV": [0.0, 0.73], "net_spin_μB": 1, "structure": "One O lies between the sites, with 2 O at 1.42 to 1.43 Å, 1 Ca at 2.38 Å and 2 La at 3.10 to 3.22 Å. One Ca lies 0.38 Å from a 12-fold site of La, with 11 O at 2.33 to 2.95 Å and 1 Al at 2.96 Å. A 6-fold site of Al is empty, 1.29 Å from the O and 3.66 Å from the Ca. A 6-fold site of O is empty, 1.59 Å from the O and 2.88 Å from the Ca. The two empty sites are 1.90 Å apart. Those two atoms are 2.38 Å apart. Its largest moments, in μB, are 0.67 on O.", "energy_eV": {"HSE06": 4989.535}, "of_which_Kumagai_Oba_correction_eV": -0.14, "nearest_atoms": ["O -0.40 0.18 -0.27", "Ca -0.34 -2.06 0.51", "O -0.55 -0.08 -1.66", "O -1.61 0.69 0.29", "O 1.36 2.03 -1.73", "O -1.58 2.54 -1.77", "Al 2.56 -0.22 1.63", "O 0.08 2.89 0.77", "O 1.00 -3.97 0.38", "O -0.40 -3.25 2.58", "O -2.80 -1.77 0.49", "O 2.20 1.41 2.45", "O 3.52 0.73 0.32", "O -1.69 -4.21 0.44", "O -1.50 -2.65 -1.72", "O 1.15 -0.97 2.57", "O 2.53 -1.67 0.47", "O 1.17 -2.29 -1.76", "La 2.46 -0.14 -1.82", "O -1.53 -0.76 2.64", "La -0.31 1.38 2.73", "La 2.47 2.96 0.33", "Al -0.25 -4.84 1.53", "La -0.28 1.47 -3.73", "Al -2.93 -3.25 -0.66", "La -3.07 -0.17 -1.79"]}, {"method": "HSE06", "charge": 0, "stable_for_fermi_levels_eV": [0.73, 1.44], "net_spin_μB": 0, "structure": "One O lies between the sites, with 2 O at 1.42 Å, 1 Ca at 2.37 Å and 2 La at 3.08 to 3.22 Å. One Ca lies 0.40 Å from a 12-fold site of La, with 11 O at 2.34 to 2.97 Å and 1 Al at 2.96 Å. A 6-fold site of Al is empty, 1.31 Å from the O and 3.67 Å from the Ca. A 6-fold site of O is empty, 1.62 Å from the O and 2.90 Å from the Ca. The two empty sites are 1.90 Å apart. Those two atoms are 2.37 Å apart.", "energy_eV": {"HSE06": 4990.262}, "of_which_Kumagai_Oba_correction_eV": 0, "nearest_atoms": ["O -0.41 0.16 -0.29", "Ca -0.34 -2.07 0.52", "O -1.65 0.63 0.22", "O -0.52 -0.08 -1.68", "O -0.10 2.95 0.67", "O 1.36 2.04 -1.74", "Al 2.56 -0.21 1.62", "O -1.58 2.50 -1.84", "O 1.00 -3.97 0.38", "O -0.39 -3.23 2.58", "O -2.81 -1.79 0.53", "O 2.17 1.45 2.42", "O 3.50 0.75 0.31", "O -1.69 -4.22 0.44", "O -1.49 -2.63 -1.70", "O 1.17 -0.96 2.59", "O 2.53 -1.67 0.48", "O 1.19 -2.28 -1.75", "O -1.50 -0.73 2.62", "La -0.30 1.47 2.66", "La 2.46 -0.13 -1.83", "La 2.31 2.97 0.36", "Al -0.25 -4.84 1.54", "Al -2.93 -3.25 -0.65", "La -3.06 -0.15 -1.82", "La -0.29 1.47 -3.76"], "next_state_found": {"method": "HSE06", "higher_by_eV": {"HSE06": 0.35}, "net_spin_μB": 0, "structure": "One O lies between the sites, with 2 O at 1.42 Å and 2 La at 2.51 to 3.25 Å. One Ca lies on a 12-fold site of La, with 12 O at 2.39 to 3.05 Å. A 6-fold site of Al is empty, 1.07 Å from the O and 3.51 Å from the Ca. A 6-fold site of O is empty, 1.40 Å from the O and 2.92 Å from the Ca. The two empty sites are 1.90 Å apart. Those two atoms are 3.02 Å apart."}}, {"method": "HSE06", "charge": -1, "stable_for_fermi_levels_eV": null, "net_spin_μB": 1, "structure": "One Ca lies 0.36 Å from a 12-fold site of La, with 10 O at 2.35 to 3.03 Å and 1 Al at 3.03 Å. A 6-fold site of Al is empty, 3.59 Å from the Ca. Of the host's other atoms, these have drawn together: O–O from 2.68 to 1.30 Å. Of the host's other atoms, these have drawn apart: Al–O from 1.90 to 2.59 Å. Its largest moments, in μB, are 0.46 on O and 0.46 on O.", "energy_eV": {"HSE06": 4991.777}, "of_which_Kumagai_Oba_correction_eV": 0.259}, {"method": "HSE06", "charge": -2, "stable_for_fermi_levels_eV": null, "net_spin_μB": 0, "structure": "One O lies between the sites, with 1 O at 1.45 Å, 1 Ca at 2.23 Å and 2 La at 2.38 to 3.26 Å. One Ca lies 0.33 Å from a 12-fold site of La, with 9 O at 2.23 to 2.80 Å. A 6-fold site of Al is empty, 1.74 Å from the O and 3.57 Å from the Ca. A 6-fold site of O is empty, 1.15 Å from the O and 2.82 Å from the Ca. The two empty sites are 1.90 Å apart. Those two atoms are 2.23 Å apart.", "energy_eV": {"HSE06": 4993.248}, "of_which_Kumagai_Oba_correction_eV": 0.662}, {"method": "HSE06", "charge": -3, "stable_for_fermi_levels_eV": null, "net_spin_μB": 1, "structure": "One Ca lies on a 12-fold site of La, with 11 O at 2.32 to 2.96 Å. A 6-fold site of Al is empty, 3.30 Å from the Ca. Its largest moments, in μB, are 0.68 on O and 0.27 on O.", "energy_eV": {"HSE06": 4994.857}, "of_which_Kumagai_Oba_correction_eV": 1.179}, {"method": "HSE06", "charge": -4, "stable_for_fermi_levels_eV": [1.44, 5.46], "net_spin_μB": 0, "structure": "One Ca lies on a 12-fold site of La, with 12 O at 2.37 to 3.04 Å. A 6-fold site of Al is empty, 3.10 Å from the Ca.", "energy_eV": {"HSE06": 4996.015}, "of_which_Kumagai_Oba_correction_eV": 1.795, "nearest_atoms": ["Ca -1.28 -0.73 -0.49", "O -0.25 0.03 1.68", "O 2.65 -0.27 1.66", "O 1.46 2.40 1.67", "O 2.84 1.40 -0.66", "O 1.07 -0.96 -0.69", "O -0.06 1.77 -0.68", "O -2.67 1.33 -0.60", "O -2.64 -2.97 -0.61", "O -1.24 -2.42 1.61", "O -2.91 -0.23 1.63", "O -1.24 0.72 -2.80", "O -0.15 -1.82 -2.88", "O -2.88 -1.46 -2.85", "La 1.23 0.69 -2.48", "O 0.03 -3.40 -0.63", "La 1.23 -2.16 1.45", "O -4.32 -0.81 -0.62", "La -1.25 2.14 1.47", "La 1.28 0.72 3.56", "La 3.82 2.19 1.51", "La 3.85 -0.76 -0.54", "La 1.28 3.71 -0.54", "Al -1.44 -0.85 2.69", "Al -1.45 2.28 -1.72", "Al 1.26 -2.41 -1.72"]}], "search": {"charges_tried": [-6, -5, -4, -3, -2, -1, 0, 1], "r2SCAN_relaxations_in_the_small_cell": 340, "r2SCAN_relaxations_in_the_main_cell": 40, "HSE06_relaxations": 51}, "host_crystal": {"lattice": "relaxed in r²SCAN", "primitive_cell_Å": ["-2.6840 1.5496 4.3700", "-2.6840 -1.5496 -4.3700", "0.0000 -3.0992 4.3700"], "atoms_Å": ["La -2.6840 -1.5496 -1.0925", "La -2.6840 -1.5496 5.4625", "Al 0.0000 0.0000 0.0000", "Al -2.6840 -1.5496 2.1850", "O -2.8458 0.0000 3.2775", "O -2.5221 -3.0992 1.0925", "O -3.9450 -2.4646 3.2775", "O -1.4229 -0.6346 1.0925", "O -1.2610 -2.1842 3.2775", "O -4.1069 -0.9150 1.0925"], "static_permittivity_in_r2SCAN_xx_yy_zz": [25.7, 25.7, 28.8], "supercells": {"small": {"atoms": 80, "nearest_image_Å": 10.7}, "main": {"atoms": 160, "nearest_image_Å": 13.1, "matrix": [[-1, 1, -1], [-1, 1, 3], [3, 1, -1]], "k_point": [0.23, -0.23, -0.25]}, "large": {"atoms": 330, "nearest_image_Å": 16.1}}}, "notes_on_the_results": {"notes_with_values_in_HSE06_unless_they_name_another_method": ["Ca_La–v_Al(+1) has more of the host's atoms off their sites than at -4, so its further carriers may be held by the rearranged host as much as by the defect.", "Ca_La–v_Al(+1) wasn't searched in full, and its shape wasn't carried to further charges.", "Ca_La–v_Al(0) has more of the host's atoms off their sites than at -4, so its further carriers may be held by the rearranged host as much as by the defect.", "The search of Ca_La–v_Al(+1) was cut short, or few of its relaxations ended as this defect, so a lower state may be missing.", "v_Al(+2) has another spin within 0.1 eV, so its spin is undecided.", "v_Al(+2) has more bonds between the host's anions than at -3, so its further holes may be held by the rearranged host as much as by the defect.", "v_Al(+1) has more bonds between the host's anions than at -3, so its further holes may be held by the rearranged host as much as by the defect.", "v_Al(+1) has a state in which atoms of the host have joined or left their sites to take the further holes, which isn't counted. It would lie under the less positive charges for a Fermi level below 1.16 eV. The state that is given lies 0.64 eV above it.", "v_Al(+2) has a state in which atoms of the host have joined or left their sites to take the further holes, which isn't counted. It would lie under the less positive charges for a Fermi level below 0.99 eV. The state that is given lies 0.68 eV above it.", "The search of v_Al(+2) was cut short, or few of its relaxations ended as this defect, so a lower state may be missing.", "The search of Ca_La–v_Al went no further than +1, though its parts alone reach +3 in all, so near the valence band a level may be missing and the binding too weak."]}, "run_times": ["search of many r²SCAN relaxations, four at a time, in the small cell, 12 runs (79 to 80 atoms): 779 to 2,008 s each on 16 vCPUs (AMD EPYC, Intel Xeon).", "r²SCAN relaxation, in the main cell, 41 runs: 46 to 432 s each on 8 vCPUs (AMD EPYC, Intel Xeon).", "HSE06 band edges, in the primitive cell (10 atoms): 12 s on 32 vCPUs (AMD EPYC).", "r²SCAN band edges, in the primitive cell, 2 runs (10 atoms): 6 to 11 s each on 32 vCPUs (AMD EPYC).", "HSE06 relaxation, in the main cell, 52 runs: 6 to 44 s each on one H100.", "HSE06 relaxation, in the main cell, which ended unfinished, 2 runs: 33 to 38 s each on one H100.", "r²SCAN relaxation, in the large cell, 3 runs: 5 to 8 s each on one H100.", "PBE0 relaxation, in the main cell, 3 runs: 6 to 9 s each on one H100.", "PBE0 band edges, in the primitive cell (10 atoms): 12 s on 32 vCPUs (AMD EPYC).", "HSE06 band edges, in the primitive cell (10 atoms): 35 s on 16 vCPUs (Intel Xeon).", "PBE0 band edges, in the primitive cell (10 atoms): 26 s on 16 vCPUs (Intel Xeon)."]}